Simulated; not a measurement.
{"formula": "BaLa4S6", "space_group": "Cmcm", "property": "orbital make-up of the electronic states", "method": {"name": "r²SCAN+rVV10, with Löwdin's projections of the states", "program": "our DFT code", "known_error": "In our tests on 61 crystals, our DFT code and VASP agreed within 0.05 eV on a centre and 1 point on a share nine times in ten, but another choice of orbitals often changes a share by 10 to 60% of itself, and typically moves a centre by 0.1 eV, or by 0.3 for an early metal's d and 0.7 for a metal's p."}, "notes": ["Our DFT code projects the states on free atoms' orbitals, made orthogonal by Löwdin's method, and our own script averages over energy, so counts and shares are approximate.", "A shell's centre is the mean energy of the middle 80% of its filled states, over all its element's atoms, and its marks are the means around their 10% and 90% points. Its count includes its share of the bonds, so a formally empty shell has one too.", "Energies are from the Fermi level, and states are counted down to −12 eV, or −17 for Ba 5p, La 5d and S 3p. A shell may have gaps between its marks, so its centre is a mean and needn't be a level. Weight in a distant band can pull a mark far out, and the centre too.", "Densities of states are of both spins, and are converged to about 5%, except beside narrow peaks and in dips. Those at the Fermi level are averaged over about 0.1 eV, so beside a steep edge they take in its tail.", "The rest of the states lies in shells that aren't named, such as most elements' outer s, or in no orbital, as between the atoms. Most metals' empty p shells aren't projected on, so their neighbours' counts and shares take in part of that weight.", "The empty d shell of Ba is projected on for the shares, and not for the counts.", "The d shells of Ba and La are wide enough to take in part of the neighbours' states, so their weight in the filled states and at the Fermi level can be too high.", "The f shell of La is empty in the free atom, so its count is mixed in from other states, and its weight in the filled states and at the Fermi level depends much on the projection.", "These states are calculated without spin–orbit coupling, which would split Ba 5p."], "structure": {"cell": {"a": 4.179, "b": 13.794, "c": 21.059}, "sites": [["Ba", "4c", 0, 0.1589, 0.25], ["La", "8f", 0, 0.0949, 0.6301], ["La", "8f", 0, 0.3625, 0.5414], ["S", "4a", 0, 0, 0], ["S", "4c", 0, 0.8221, 0.25], ["S", "8f", 0, 0.2693, 0.0876], ["S", "8f", 0, 0.4586, 0.6612]], "relaxed_in": "r²SCAN+rVV10", "starting_structure": "a calculated one from the Alexandria database"}, "values": {"filled_shells": {"Ba 5p": {"electrons_per_atom": 6.0, "centre_eV": -13.91, "lower_mark_eV": -14.5, "upper_mark_eV": -12.6}, "La 5d": {"electrons_per_atom": 1.9, "centre_eV": null, "lower_mark_eV": null, "upper_mark_eV": -0.3}, "La 4f": {"electrons_per_atom": 0.2, "centre_eV": -2.93, "lower_mark_eV": -4.5, "upper_mark_eV": -0.2}, "S 3p": {"electrons_per_atom": 4.7, "centre_eV": -3.9, "lower_mark_eV": -5.0, "upper_mark_eV": -2.9}}, "states_at_the_fermi_level_per_eV_per_atom": 0.33, "mean_states_per_eV_per_atom_in_ranges_from_the_fermi_level": {"−1.5 to 0 eV": 0.12, "−0.3 to 0 eV": 0.3, "0 to 0.3 eV": 0.41, "0 to 1.5 eV": 0.66}, "shares_at_the_fermi_level_percent": {"La 5d": 71, "La 4f": 13, "S 3p": 9, "Ba 5d": 2, "the rest": 5}, "states_at_the_fermi_level_per_eV_per_atom_of_its_element": {"Ba 5d": 0.075, "La 5d": 0.64, "La 4f": 0.12, "S 3p": 0.053}}, "ground_state": {"method": "r²SCAN+rVV10", "program": "our DFT code", "energy_above_hull_meV_per_atom": 41, "magnetic_order": "none"}, "notes_on_the_results": {"notes": ["Part of La 5d lies far down, among the s bands, which pull its lower mark down to −11.1 eV, and can pull its centre too, which comes out at −4.14 eV, so neither is given as a value.", "Within 1.5 eV of the Fermi level the density of states, per eV and atom and averaged over about 0.1 eV, is highest (1.81) at the upper end of that range. Unaveraged, it is under 0.002, as in a gap or a very light band, from about −2.48 to −1.23 eV."]}, "run_times": {"this_property": ["Our DFT code, r²SCAN+rVV10 single point with density of states, 2 runs (22 atoms, 243 k-points, 1,156-point k-mesh for the density of states): 2.7 to 3.3 min each on 16 vCPUs (AMD EPYC).", "Of these, the runs added for the analysis of the shells (methods run: r²SCAN+rVV10) used 52 vCPU-minutes.", "Of these, the runs added for the analysis of the Fermi level (methods run: r²SCAN+rVV10) used 43 vCPU-minutes.", "A calculation may also rest on runs that weren't added for it."]}}